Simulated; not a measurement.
{"formula": "MgHf2Pd2", "space_group": "P4/mbm", "property": "optical response and colour of a metal", "method": {"name": "r²SCAN", "program": "dft", "known_error": "In our tests on 21 metals, its reflectance near 633 nm missed the measured one by 4 percentage points in the median, but by 19 to 28 in copper, TiN and AuAl₂, and in an earlier test by 38 in VN."}, "notes": ["The spectrum is that of independent particles, without local fields or spin–orbit coupling. The free electrons' damping isn't calculated, but taken as 0.1 eV. The transitions between bands are smeared by 0.1 eV, and their lifetimes, which would smooth peaks and dips, are left out.", "A reflectance is a flat surface's at normal incidence, and the colour is that of its mirror reflection in daylight. They and ε are means over polarisations. The film is free-standing and has that mean ε, and the sunlight is AM1.5G. The sphere is far smaller than the wavelength, and a value for a range is a mean over photon energy.", "The lowest plasmon is taken as the first energy at which ε₁ rises through zero with an ε₂ under 2, or under 5 if that zero is sharp. The strongest peak of energy loss can lie far higher. Over 8 eV ε₁ often grazes zero, so the plasmon can be many eV wide, and another zero could have counted. Its energy hasn't been tested against measurement."], "structure": {"cell": {"a": 7.593, "c": 3.284}, "sites": [["Mg", "2a", 0, 0, 0], ["Hf", "4h", 0.1657, 0.6657, 0.5], ["Pd", "4g", 0.3694, 0.8694, 0]], "relaxed_in": "r²SCAN", "starting_structure": "a calculated one from the Alexandria database"}, "values": {"unscreened_plasma_energy_of_free_electrons_eV": 3.48, "least_unscreened_plasma_energy_over_polarisations_eV": 2.91, "polarisation_of_plasmon_and_onset": "along c", "lowest_plasmon_eV": 13.63, "interband_onset_eV": null, "reflectance_percent": {"450 nm": 52, "550 nm": 54, "633 nm": 55, "650 nm": 55}, "permittivity_at_633_nm": {"ε1": -0.34, "ε2": 18}, "interband_ε2": {"0.5 eV": 85, "0.75 eV": 59, "1 eV": 37, "1.25 eV": 28, "1.5 eV": 22, "2 eV": 18, "3 eV": 11, "5 eV": 7.3}, "plasmonic_quality_−ε1/ε2_at_633_nm": 0.02, "colour_CIELAB": {"L*": 78, "a*": 1, "b*": 2, "C*": 2}, "sunlight_absorbed_by_an_opaque_piece_percent": 41, "daylight_through_a_10_nm_film_percent": 26, "width_of_hyperbolic_range_eV": 0.0, "absorption_of_a_small_sphere_in_water_um2_per_um3": {"400 to 700 nm": 17, "700 to 1350 nm": 5.7}, "mean_interband_ε2_from_800_to_2500_nm": 45}, "ground_state": {"method": "r²SCAN", "program": "dft", "energy_above_hull_meV_per_atom": 36, "magnetic_order": "none"}, "notes_on_the_results": {"notes": ["The free electrons' plasma energy is 3.48 eV (2.9 across c and 4.4 along c). The plasmon is given for light polarised along c, where the crystal conducts best. That polarisation's ε₁ first rises through zero at 2.89 eV, but with an ε₂ of 12 that is too damped to count as a plasmon. The lowest zero that is sharp, or has little loss, is the plasmon at 13.63 eV.", "Up to 8 eV, the mean ε₂ of the transitions between bands has a local peak of 90 at 0.6 eV. For light polarised along c, the ε₂ of the transitions between bands is already over 1 at 0.3 eV, the lowest energy that is looked at, so no onset is given. A clear window, in which it stays under 1 just above the plasmon, is looked for only where the plasmon lies under 5 eV.", "At 633 nm, by axis, ε is 4.5 + 20i across c and −10 + 16i along c. Depending on the polarisation, it reflects 50% across c and 65% along c, a contrast of 15 points.", "The absorption of a small sphere of it in water has no strong, clear peak between 0.5 and 5 eV, but rises to 55 μm² per μm³ by 5 eV. The sphere's plasmon needs ε₁ near −3.5 and a small ε₂.", "From 1.61 eV to 2.50 eV, ε₁ is negative for one polarisation and positive for another, and that is the widest of several such stretches. But to count as hyperbolic it has to be larger in size than ε₂ in both, and no such range is 0.05 eV wide. Within that stretch it comes nearest at 1.80 eV, where ε is 5.6 + 18i across c and −12 + 18i along c."]}, "run_times": {"this_property": ["r²SCAN single point with independent-particle optics (10 atoms, 288 k-points, 144-point k-mesh for the optics, 197 bands, k·p interpolation between the k-points): 3.2 min on 4 vCPUs (Intel Xeon)."]}}